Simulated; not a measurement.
{"material": "amorphous SiO₂/largely crystalline HfO₂ with an oxide layer of 50% Ga and 50% Yb", "family": "dipole layers between amorphous silica and largely crystalline hafnia", "design": {"dopant": "Ga", "codopant": "Yb", "share": 50}, "added_cations_1e14_per_cm2": {"Ga": 3.63, "Yb": 3.63}, "method": "Learned potentials made this structure. NEP89 quenched the two films, and PET-MAD relaxed them, and then, with every mass set to 25 u, melted the middle of the stack at 5000 K, held it at 3200 K for 4.5 ps, cooled it to 1400 K in 9 ps and then to 100 K, and relaxed it. r²SCAN in VASP at 420 eV (PAW, Γ point, dipole correction) then relaxed it for up to 12 steps, towards 0.12 eV/Å. Atoms tagged 0 stayed where the potentials put them, and those tagged 2 moved as one body. A threshold shift is the vacuum step of a blank, which is the same stack with a layer of HfO₂, less this stack's. The learned potential is poor for open 4f shells, so it melted Lu in place of Yb, and only the DFT relaxation tells the two apart. There Yb is trivalent, with its 4f electrons held in the core, so their levels are left out of the gap. Our DFT code has no PAW file of Eu, Gd or Yb with 4f in the core, so VASP calculated these cells. The undoped ones are our DFT code's.", "check_against_measurements": "This method missed its check: for six elements, differences between mean shifts were 0.32 V off, where 0.25 was allowed and predicting no change gives 0.44. That supports a large change's direction, and not its size. The other quantities are unchecked. No measured shift was compared for Ga. No measured shift was compared for Yb.", "limits": "There is no silicon channel, gate metal or fixed charge, and the layer was put at the interface by hand. The potentials have no explicit long-range electrostatics. PET-MAD's energies favour large dipoles more than r²SCAN's do, so it probably exaggerates differences between layers. The slab's free faces can set its gap. The melt's height is fixed by an assumed volume for each oxide, which the added thickness mostly repeats.", "note": "This is one small glass. Its step scatters from glass to glass by 0.6 to 1.2 V, depending on the layer, so only the mean of many is a prediction. A state's shares are of its weight inside VASP's PAW spheres, and another division would give other shares.", "zero_of_the_shifts": "The blank only adds HfO₂ to HfO₂, which should shift nothing, yet its vacuum step lies 0.26 ± 0.05 V from that of the stack with no layer, for an unknown cause. So the zero of these shifts is unsure by about that much, and those from the blank were mostly more negative than the measured ones.", "threshold_shift_of_all_cells_V": {"mean": 0.029, "standard_error": 0.077, "cells": 128, "mean_from_the_stack_with_no_layer": 0.294}, "r2SCAN": {"vacuum_step_hafnia_less_silica_eV": -1.901, "slab_gap_eV": 3.395, "highest_filled_state_shares": {"O": 0.93, "Si": 0.01, "Hf": 0.0, "Ga": 0.0, "Yb": 0.06}, "lowest_empty_state_shares": {"O": 0.14, "Si": 0.0, "Hf": 0.86, "Ga": 0.0, "Yb": 0.0}, "threshold_shift_V": 0.484, "largest_force_left_eV_per_angstrom": 0.105, "dopants": {"Ga": {"effective_coordination_number": 4.07, "oxygen_bond_angstrom": 1.866, "share_of_its_oxygens_on_Si": 0.5, "share_of_its_oxygens_on_Hf": 0.43}, "Yb": {"effective_coordination_number": 4.23, "oxygen_bond_angstrom": 2.135, "share_of_its_oxygens_on_Si": 0.94, "share_of_its_oxygens_on_Hf": 0.12}}, "Si_O_Si_bridges": 37, "oxygens_on_one_Si": 22, "O_O_bonds": 0}, "structure_from_the_learned_potentials": {"cell_angstrom": [10.5, 10.5, 29.0], "elements": "O O O O O O Si O O O O O Si Si O O Si O O Si O O Si Si O O O Si O Si Si O O O O O Si O O O Si O O Si Si Si O Si Si Si Si Si O O Si Si O O O O O Si O O Si O O O O O O O Hf O Hf Hf O Hf Hf Hf O Hf O O O O O O O Hf Hf O Hf Hf O O O O Hf O O O Hf O O O O Hf O O O O O Hf O O O Hf Hf Hf O Hf O O O Hf Hf O O O O O O O O O O Hf Hf O O O Hf O Ga O O Ga O Yb Ga O Yb Ga O Yb O O O Yb O O O O", "tags": "11011101000011110100001111110101011001101010001011111001111110011000000121112121222212212121211121221121211211122111211112222122112212222121112211111111111111111111", "positions_angstrom": [[9.358, 6.628, 10.935], [1.975, 1.494, 13.589], [5.738, 10.232, 6.352], [6.158, 3.815, 11.123], [1.528, 4.053, 13.51], [4.605, 2.372, 9.813], [6.43, 6.566, 7.58], [8.707, 10.293, 16.454], [1.25, 0.537, 7.465], [0.655, 1.933, 5.345], [3.642, 8.702, 6.79], [6.142, 5.999, 9.102], [4.555, 3.588, 10.88], [4.823, 6.346, 10.05], [10.048, 1.336, 9.143], [3.532, 6.688, 18.213], [0.728, 7.141, 7.981], [2.156, 1.773, 9.588], [9.621, 7.134, 5.434], [8.644, 1.46, 8.319], [10.139, 5.967, 7.738], [3.02, 0.403, 5.672], [2.658, 2.972, 13.436], [7.352, 9.548, 16.112], [8.258, 9.156, 12.92], [3.974, 4.964, 10.245], [0.088, 10.065, 13.905], [0.35, 7.21, 11.061], [0.461, 9.756, 5.239], [9.801, 8.856, 13.124], [0.999, 1.764, 8.502], [5.552, 6.695, 11.45], [2.16, 6.698, 7.329], [0.976, 7.376, 9.555], [7.351, 1.47, 11.532], [4.944, 6.432, 6.866], [1.363, 0.512, 5.848], [7.694, 2.486, 9.163], [6.554, 3.585, 14.698], [7.773, 0.113, 8.093], [3.642, 1.117, 9.587], [8.379, 9.39, 5.923], [0.113, 8.698, 11.755], [7.14, 9.61, 6.98], [4.124, 10.233, 6.729], [3.674, 7.267, 7.501], [1.679, 1.829, 20.149], [10.28, 2.947, 6.329], [1.628, 10.477, 13.992], [8.39, 6.897, 14.786], [3.942, 10.101, 12.328], [7.536, 2.839, 10.759], [10.329, 4.248, 17.843], [0.056, 8.493, 7.386], [9.87, 8.713, 5.933], [2.891, 8.796, 16.182], [2.579, 9.55, 13.011], [8.623, 5.793, 15.972], [5.198, 9.081, 12.426], [1.379, 6.525, 12.082], [9.486, 3.168, 15.654], [9.252, 5.818, 6.382], [8.962, 2.128, 6.867], [7.426, 6.332, 13.582], [0.359, 3.602, 16.353], [9.746, 4.379, 5.738], [3.961, 7.389, 9.096], [6.796, 8.162, 7.643], [7.65, 5.815, 6.788], [4.055, 0.388, 8.223], [0.745, 3.134, 7.645], [3.732, 0.08, 10.818], [5.229, 6.738, 22.231], [8.732, 1.791, 20.109], [5.251, 0.556, 18.345], [8.724, 5.717, 18.338], [5.228, 2.854, 23.704], [6.853, 8.279, 19.605], [3.478, 4.15, 23.334], [1.643, 0.415, 18.581], [1.729, 2.855, 23.706], [6.98, 9.401, 23.332], [10.479, 0.371, 21.945], [6.978, 2.9, 21.75], [7.029, 1.527, 18.199], [5.231, 8.106, 23.702], [5.228, 0.046, 23.756], [4.62, 1.234, 16.424], [3.477, 2.899, 21.749], [1.702, 5.824, 17.848], [3.479, 9.4, 23.332], [10.467, 6.853, 18.111], [6.976, 4.15, 23.334], [10.498, 3.147, 19.67], [5.21, 7.008, 20.095], [7.256, 4.231, 17.724], [3.479, 0.372, 21.942], [6.497, 9.496, 17.533], [8.727, 6.736, 22.232], [10.482, 8.151, 21.745], [2.111, 7.405, 16.075], [8.527, 9.47, 19.635], [10.479, 9.398, 23.333], [10.47, 1.648, 18.319], [3.48, 5.623, 21.945], [5.314, 4.248, 19.631], [5.277, 1.758, 20.058], [1.728, 6.736, 22.229], [0.101, 9.656, 18.178], [3.68, 3.186, 14.768], [6.595, 10.431, 14.968], [8.729, 8.105, 23.703], [8.728, 0.047, 23.761], [7.055, 3.06, 19.59], [8.742, 4.327, 19.832], [4.309, 8.815, 15.314], [10.48, 2.898, 21.752], [8.871, 0.435, 18.328], [10.499, 8.274, 19.637], [3.5, 3.195, 19.633], [1.845, 9.561, 20.0], [5.23, 1.487, 22.231], [3.48, 8.15, 21.747], [1.728, 5.296, 23.757], [5.228, 5.296, 23.758], [5.282, 5.612, 18.036], [1.729, 1.486, 22.233], [8.73, 2.856, 23.706], [3.718, 4.075, 17.63], [5.399, 5.763, 16.102], [8.725, 5.296, 23.76], [6.977, 5.622, 21.944], [1.697, 7.034, 20.013], [6.982, 8.151, 21.746], [1.728, 8.105, 23.701], [6.981, 0.374, 21.944], [1.73, 0.046, 23.759], [3.449, 8.2, 19.637], [10.478, 4.15, 23.336], [3.378, 1.577, 18.382], [4.019, 5.803, 13.807], [8.754, 6.997, 20.052], [8.731, 1.488, 22.235], [10.476, 5.623, 21.946], [4.759, 0.132, 15.03], [1.483, 2.421, 16.472], [8.617, 3.88, 11.262], [3.312, 2.616, 16.527], [6.988, 6.825, 18.207], [7.67, 5.696, 11.451], [5.015, 4.536, 14.791], [2.143, 10.144, 15.523], [6.824, 0.065, 12.812], [7.853, 4.011, 15.84], [1.246, 4.972, 16.028], [1.851, 6.021, 14.009], [4.582, 0.767, 13.312], [7.452, 8.063, 15.46], [1.796, 4.336, 19.426], [5.441, 7.308, 13.618], [3.13, 9.385, 17.737], [9.802, 7.491, 14.159], [5.13, 9.511, 19.658], [3.666, 3.124, 12.153]]}, "structure_after_r2SCAN": {"cell_angstrom": [10.5, 10.5, 29.0], "elements": "O O O O O O Si O O O O O Si Si O O Si O O Si O O Si Si O O O Si O Si Si O O O O O Si O O O Si O O Si Si Si O Si Si Si Si Si O O Si Si O O O O O Si O O Si O O O O O O O Hf O Hf Hf O Hf Hf Hf O Hf O O O O O O O Hf Hf O Hf Hf O O O O Hf O O O Hf O O O O Hf O O O O O Hf O O O Hf Hf Hf O Hf O O O Hf Hf O O O O O O O O O O Hf Hf O O O Hf O Ga O O Ga O Yb Ga O Yb Ga O Yb O O O Yb O O O O", "tags": "11011101000011110100001111110101011001101010001011111001111110011000000121112121222212212121211121221121211211122111211112222122112212222121112211111111111111111111", "positions_angstrom": [[9.331, 6.804, 10.902], [1.972, 1.575, 13.518], [5.738, 10.232, 6.352], [6.186, 3.838, 11.097], [1.543, 4.133, 13.421], [4.645, 2.37, 9.774], [6.43, 6.566, 7.58], [8.748, 10.391, 16.334], [1.25, 0.537, 7.465], [0.655, 1.933, 5.345], [3.642, 8.702, 6.79], [6.142, 5.999, 9.102], [4.591, 3.6, 10.819], [4.812, 6.356, 10.042], [10.046, 1.34, 9.146], [3.606, 6.814, 18.072], [0.728, 7.141, 7.981], [2.167, 1.799, 9.574], [9.621, 7.134, 5.434], [8.644, 1.46, 8.319], [10.139, 5.967, 7.738], [3.02, 0.403, 5.672], [2.664, 3.041, 13.339], [7.394, 9.646, 15.983], [8.27, 9.227, 12.826], [3.984, 4.964, 10.191], [0.085, 10.153, 13.85], [0.343, 7.326, 11.013], [0.461, 9.756, 5.239], [9.818, 8.959, 13.034], [0.999, 1.764, 8.502], [5.522, 6.738, 11.437], [2.16, 6.698, 7.329], [1.004, 7.415, 9.534], [7.545, 1.594, 11.545], [4.944, 6.432, 6.866], [1.363, 0.512, 5.848], [7.685, 2.508, 9.126], [6.584, 3.636, 14.591], [7.773, 0.113, 8.093], [3.646, 1.139, 9.562], [8.379, 9.39, 5.923], [0.148, 8.835, 11.669], [7.14, 9.61, 6.98], [4.124, 10.233, 6.729], [3.674, 7.267, 7.501], [1.729, 2.013, 19.98], [10.28, 2.947, 6.329], [1.623, 10.568, 13.925], [8.425, 6.988, 14.67], [3.944, 10.13, 12.28], [7.604, 2.936, 10.702], [10.349, 4.372, 17.691], [0.056, 8.493, 7.386], [9.87, 8.713, 5.933], [2.932, 8.914, 16.079], [2.579, 9.608, 12.982], [8.678, 5.891, 15.862], [5.196, 9.116, 12.411], [1.35, 6.63, 12.043], [9.548, 3.283, 15.5], [9.252, 5.818, 6.382], [8.962, 2.128, 6.867], [7.452, 6.403, 13.496], [0.412, 3.718, 16.221], [9.746, 4.379, 5.738], [3.961, 7.389, 9.096], [6.796, 8.162, 7.643], [7.65, 5.815, 6.788], [4.055, 0.388, 8.223], [0.745, 3.134, 7.645], [3.732, 0.083, 10.773], [5.281, 6.946, 22.041], [8.786, 1.966, 19.939], [5.318, 0.7, 18.214], [8.774, 5.864, 18.164], [5.28, 3.062, 23.514], [6.898, 8.431, 19.42], [3.53, 4.358, 23.144], [1.696, 0.573, 18.438], [1.781, 3.063, 23.517], [7.032, 9.609, 23.142], [10.531, 0.58, 21.756], [7.03, 3.109, 21.56], [7.093, 1.656, 18.053], [5.283, 8.314, 23.512], [5.28, 0.255, 23.566], [4.679, 1.321, 16.316], [3.529, 3.108, 21.559], [1.762, 6.0, 17.698], [3.531, 9.609, 23.142], [10.513, 6.99, 17.963], [7.028, 4.358, 23.144], [10.548, 3.309, 19.493], [5.267, 7.194, 19.937], [7.29, 4.36, 17.571], [3.531, 0.581, 21.752], [6.521, 9.607, 17.392], [8.779, 6.945, 22.042], [10.534, 8.359, 21.556], [2.152, 7.517, 15.994], [8.567, 9.623, 19.456], [10.531, 9.606, 23.143], [10.519, 1.79, 18.181], [3.532, 5.831, 21.755], [5.378, 4.421, 19.464], [5.333, 1.943, 19.891], [1.78, 6.945, 22.04], [0.16, 9.815, 18.034], [3.715, 3.246, 14.645], [6.643, 10.516, 14.833], [8.781, 8.314, 23.513], [8.78, 0.255, 23.571], [7.109, 3.227, 19.413], [8.786, 4.49, 19.66], [4.345, 8.914, 15.217], [10.532, 3.106, 21.562], [8.931, 0.586, 18.175], [10.541, 8.428, 19.458], [3.576, 3.363, 19.458], [1.9, 9.727, 19.844], [5.282, 1.695, 22.041], [3.532, 8.358, 21.557], [1.78, 5.504, 23.567], [5.28, 5.505, 23.569], [5.345, 5.745, 17.836], [1.781, 1.695, 22.044], [8.782, 3.064, 23.517], [3.84, 4.188, 17.459], [5.476, 5.911, 15.903], [8.777, 5.504, 23.57], [7.029, 5.831, 21.754], [1.753, 7.205, 19.831], [7.034, 8.359, 21.556], [1.78, 8.313, 23.511], [7.033, 0.583, 21.754], [1.782, 0.254, 23.569], [3.513, 8.361, 19.466], [10.53, 4.359, 23.146], [3.442, 1.709, 18.263], [4.015, 5.873, 13.717], [8.809, 7.17, 19.877], [8.783, 1.696, 22.045], [10.528, 5.831, 21.756], [4.812, 0.23, 14.913], [1.536, 2.542, 16.376], [8.66, 4.047, 11.098], [3.368, 2.708, 16.406], [7.037, 6.948, 18.06], [7.65, 5.819, 11.333], [5.05, 4.601, 14.649], [2.155, 10.25, 15.458], [6.848, 0.138, 12.67], [7.902, 4.099, 15.703], [1.308, 5.086, 15.92], [1.862, 6.1, 13.926], [4.594, 0.843, 13.202], [7.49, 8.151, 15.36], [1.865, 4.488, 19.22], [5.461, 7.369, 13.621], [3.184, 9.502, 17.622], [9.833, 7.595, 14.065], [5.181, 9.672, 19.51], [3.674, 3.154, 12.071]]}, "run_times": ["melt and quench of 2 cells with the learned potential PET-MAD, 64 runs (164 atoms): 2,583 to 5,877 s each on 4 vCPUs (AMD EPYC, Intel Xeon).", "r²SCAN relaxation in VASP, 128 runs (164 atoms): 961 to 6,635 s each on 16 vCPUs (AMD EPYC, Intel Xeon).", "HSE06 single point in VASP, 4 runs (164 atoms): 1,147 to 1,885 s each on 16 vCPUs (AMD EPYC, Intel Xeon)."]}